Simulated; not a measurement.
{"formula": "InGaSnF6", "space_group": "P3m1", "property": "Raman spectrum", "method": {"name": "harmonic modes at Γ, from force constants by displacements in r²SCAN+rVV10, and Born charges and Raman tensors by perturbation theory in r²SCAN, with Placzek's formula for a powder's areas at 532 nm and 300 K, off resonance", "program": "The DFT code, with our own scripts for the modes, their symmetries and their areas", "known_error": "In our tests on 40 insulators, half of 110 measured Raman lines were met within 1.4%, and nine in ten within 7%; the line of largest area was the one that is measured strongest in 8 of 10 crystals (whose spectra we took from memory), and no efficiency was set against a measured one."}, "notes": ["Strongest means of largest area. Widths aren't calculated, and a narrow line may stand taller.", "A mode whose frequency is imaginary or zero has no Raman strength.", "Only a few kinds of bond are examined in naming a mode's motion, so it may also stretch others.", "A negative frequency is an imaginary one.", "Stability away from Γ wasn't calculated.", "The values leave out spin–orbit coupling.", "The remaining notes are on the crystal's structure and ground state.", "The gap of a halide in r²SCAN+rVV10 is typically 25 to 35% too narrow, by our tests."], "caution": "Some of these results are doubtful; see the notes after them.", "structure": {"cell": {"a": 5.692, "c": 4.987}, "sites": [["In", "1a", 0, 0, 0], ["Ga", "1b", "1/3", "2/3", 0.4426], ["Sn", "1c", "2/3", "1/3", 0.5212], ["F", "3d", 0.174, 0.826, 0.6454], ["F", "3d", 0.4981, 0.5019, 0.2327]], "relaxed_in": "r²SCAN+rVV10", "starting_structure": "a calculated one from the Alexandria database"}, "values": {"lines_allowed_by_symmetry": 14, "strongest_line_cm-1": 370, "strongest_line_percent_of_area": 29, "strongest_line_efficiency_1e-9_per_cm_per_sr": 65, "total_efficiency_1e-9_per_cm_per_sr": 220, "lines": [{"frequency_cm-1": -24, "symmetry": "E", "area_percent_of_strongest": null, "kinetic_energy_and_motion": "F 69%, Sn 28%"}, {"frequency_cm-1": 80, "symmetry": "E", "area_percent_of_strongest": 37, "kinetic_energy_and_motion": "In 71%, Sn 17%"}, {"frequency_cm-1": 90, "symmetry": "A1", "area_percent_of_strongest": 35, "kinetic_energy_and_motion": "In 57%, Sn 35%"}, {"frequency_cm-1": 116, "symmetry": "A1", "area_percent_of_strongest": 9, "kinetic_energy_and_motion": "Ga 36%, Sn 25%, F 24%"}, {"frequency_cm-1": 119, "symmetry": "E", "area_percent_of_strongest": 21, "kinetic_energy_and_motion": "F 88%"}, {"frequency_cm-1": 222, "symmetry": "E", "area_percent_of_strongest": 12, "kinetic_energy_and_motion": "F 78%; bends GaF₆ groups"}, {"frequency_cm-1": 241, "symmetry": "A1", "area_percent_of_strongest": 10, "kinetic_energy_and_motion": "F 78%, Ga 20%; bends GaF₆ groups"}, {"frequency_cm-1": 257, "symmetry": "E", "area_percent_of_strongest": 10, "kinetic_energy_and_motion": "F 79%, Ga 20%; bends GaF₆ groups"}, {"frequency_cm-1": 273, "symmetry": "E", "area_percent_of_strongest": 15, "kinetic_energy_and_motion": "F 75%, Ga 19%; bends GaF₆ groups"}, {"frequency_cm-1": 347, "symmetry": "E", "area_percent_of_strongest": 7, "kinetic_energy_and_motion": "F 98%; stretches Ga–F antisymmetrically"}, {"frequency_cm-1": 370, "symmetry": "A1", "area_percent_of_strongest": 100, "kinetic_energy_and_motion": "F 86%; bends GaF₆ groups"}, {"frequency_cm-1": 440, "symmetry": "A1", "area_percent_of_strongest": 8, "kinetic_energy_and_motion": "F 81%, Ga 18%; stretches Ga–F antisymmetrically"}, {"frequency_cm-1": 484, "symmetry": "E", "area_percent_of_strongest": 18, "kinetic_energy_and_motion": "F 77%, Ga 23%; stretches Ga–F antisymmetrically"}, {"frequency_cm-1": 535, "symmetry": "A1", "area_percent_of_strongest": 57, "kinetic_energy_and_motion": "F 96%; stretches Ga–F"}], "optical_modes_by_where_symmetry_allows_them": {"Raman and infrared": "6A1 + 8E", "neither Raman nor infrared": "2A2"}, "mean_electronic_permittivity": 3.16}, "ground_state": {"method": "r²SCAN+rVV10", "program": "dft", "energy_above_hull_meV_per_atom": 80, "magnetic_order": "none"}, "notes_on_the_results": {"notes": ["In the vibration at 370 cm⁻¹, with the largest move of an atom taken as 0.1 Å, the first-order changes of length include +0.11 Å for Sn–F (2.20 Å long).", "For the three strongest lines, the sites with at least 15% of the kinetic energy are: F2 (84%) in the A1 line at 370 cm⁻¹; F1 (81%) and F2 (15%) in the A1 line at 535 cm⁻¹; In (71%) and Sn (17%) in the E line at 80 cm⁻¹. An element's sites are numbered in the structure's order.", "The lowest frequency is too near zero to tell whether the crystal would distort, since for such a vibration a real one under 27 cm⁻¹ can't be told from an imaginary one.", "Polar modes are given at their transverse frequencies, with only the Raman area that is scattered within about 15 cm⁻¹ of those. Their longitudinal and oblique waves scatter at other frequencies, up to 561 cm⁻¹, and are left out of the lines, the total and the shares.", "The remaining notes are on the crystal's structure and ground state.", "The crystal's relaxation began in space group P3 with 9 atoms in the primitive cell, and ended within 0.03 Å of the higher symmetry of space group P3m1."]}, "run_times": {"this_property": ["r²SCAN+rVV10 finite-difference Γ-point phonons with their ground state (9 atoms, 80 k-points): 32 s on 16 vCPUs (Intel Xeon).", "r²SCAN DFPT permittivity and Born charges with their ground state (9 atoms, 80 k-points, further k-points of its own for the field's response): 10 s on 16 vCPUs (AMD EPYC).", "r²SCAN DFPT Raman tensors and χ⁽²⁾ with their ground state (9 atoms, 36 k-points, 80-point k-mesh for the density and further k-points of its own for the field's response): 57 s on 16 vCPUs (Intel Xeon).", "Together these used 26 vCPU-minutes."]}}